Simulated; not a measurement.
{"formula": "LiSrInAs2", "space_group": "C2/m", "property": "spin–orbit splittings at the band edges", "method": {"name": "r²SCAN with spin–orbit coupling", "program": "dft", "known_error": "In our tests on 11 semiconductors with no atom heavier than tellurium, r²SCAN's split-off energies were typically 5% under the measured ones (in Carrier and Wei, arXiv:cond-mat/0403409), while its gaps are usually too narrow, and its spin splittings have had only one test against measurement (Sakano et al., arXiv:1205.3005)."}, "notes": ["The bands, and so the gap, were made self-consistent with spin–orbit coupling, with no atom moved.", "The crystal has an inversion, which with time reversal keeps every level twofold, so no band's spins are split."], "caution": "The crystal's structure or ground state is in some doubt; see the notes after the results.", "structure": {"cell": {"a": 13.321, "b": 4.331, "c": 9.073, "beta": 98.43}, "sites": [["Li", "4i", 0.1761, 0, 0.0601], ["Sr", "4i", 0.1653, 0, 0.6813], ["In", "4i", 0.4388, 0, 0.8121], ["As", "4i", 0.1373, 0, 0.3386], ["As", "4i", 0.3685, 0, 0.0841]], "relaxed_in": "r²SCAN+rVV10", "starting_structure": "a calculated one from the Alexandria database"}, "values": {"r²SCAN_gap_without_the_coupling_eV": 0.55, "r²SCAN_gap_with_the_coupling_eV": 0.52, "valence_top_at": "Γ", "conduction_bottom_at": "Γ", "valence_spin_splitting_meV": 0, "valence_spin_splitting_coefficient_α_eV_Å": 0, "conduction_spin_splitting_meV": 0, "conduction_spin_splitting_coefficient_α_eV_Å": 0}, "ground_state": {"method": "r²SCAN+rVV10", "program": "dft", "energy_above_hull_meV_per_atom": 81, "magnetic_order": "none"}, "notes_on_the_results": {"notes": ["Without the coupling, neither edge is a threefold level that lies clear of the other bands, so no split-off energy is given.", "The remaining notes are on the crystal's structure and ground state.", "The crystal lies 81 meV per atom above another structure of this formula, one from our own calculations in space group P3m1.", "At its size, the gap in r²SCAN+rVV10 is typically 20 to 40% too narrow, by our tests, and can be under half the real one."]}, "run_times": {"this_property": ["r²SCAN single point, 2 runs (10 atoms): 12 s (48 k-points) and 28 s (162 k-points) on 4 vCPUs (Intel Xeon).", "r²SCAN single point with band energies (10 atoms, 108 k-points, bands at 138 k-points): 5 s on 16 vCPUs (AMD EPYC).", "r²SCAN single point with band energies (10 atoms, 108 k-points, bands at 15 k-points): 25 s on 4 vCPUs (Intel Xeon).", "r²SCAN+SOC single point with band energies (10 atoms, 60 k-points, with a search for the band edges over many further k-points): 19 s on 16 vCPUs (Intel Xeon).", "Together these used 11 vCPU-minutes."]}}